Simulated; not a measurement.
{"formula": "AgIn2PSe2", "space_group": "I-4m2", "property": "band gap under pressure", "method": {"name": "r²SCAN+rVV10, from cells of slightly less and more volume with the shape and atoms relaxed, at 0 K", "program": "dft", "known_error": "In our tests of r²SCAN on nine mostly stiff crystals without moments, the gap's dE/d ln V was on average 1.0 eV from the measured one and its dE/dP 7 meV per GPa, though a soft crystal's error per GPa can be many times that."}, "notes": ["The remaining notes are on the crystal's structure and ground state.", "r²SCAN+rVV10 puts Cu's and Ag's filled d levels too high, so such a compound's gap is typically 0.6 to 1.1 eV too narrow, and can close."], "structure": {"cell": {"a": 4.181, "c": 18.456}, "sites": [["Ag", "2a", 0, 0, 0], ["In", "4e", 0, 0, 0.329], ["P", "2c", 0, 0.5, 0.25], ["Se", "4f", 0, 0.5, 0.5865]], "relaxed_in": "r²SCAN+rVV10", "starting_structure": "a calculated one, made by putting other elements into a structure from the Materials Project or the Crystallography Open Database and relaxing it with the learned potential PET-OMat"}, "values": {"gap_slope_with_pressure_meV_per_GPa": 40.7, "gap_slope_with_log_volume_eV": -2.4, "least_direct_gap_slope_with_log_volume_eV": -2.4, "hydrostatic_bulk_modulus_GPa": 59.0}, "ground_state": {"method": "r²SCAN+rVV10", "program": "dft", "energy_above_hull_meV_per_atom": 16, "band_gap_eV": 0.33, "magnetic_order": "none"}, "notes_on_the_results": {"notes": ["With 1% less and more volume (steps of 0.01 in ln V), and the shape and atoms relaxed, the pressure changes by +0.60 and −0.58 GPa, which is a bulk modulus of 59.0 GPa. Each 1% of volume changes a by 0.34% and c by 0.31%.", "The r²SCAN+rVV10 gap changes by +24 meV when squeezed and by −24 meV when stretched, so dE/d ln V is −2.40 eV and dE/dP is 40.7 meV per GPa.", "The gap stays direct, so the least direct gap has nearly the same slope."]}, "run_times": {"this_property": ["r²SCAN+rVV10 relaxation in a fixed cell, 5 runs (6 atoms, 243 k-points): from 13 s (1 step) to 54 s (4 steps) on 4 vCPUs (AMD EPYC), summing to 2.4 min.", "r²SCAN+rVV10 single point with band energies, 3 runs (6 atoms, bands at 39 k-points): from 10 s (128 k-points) to 12 s (144 k-points) on 4 vCPUs (AMD EPYC), summing to 33 s.", "Together these used 12 vCPU-minutes."]}}